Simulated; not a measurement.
{"formula": "LaCeO2Br2", "space_group": "P4mm", "property": "orbital make-up of the electronic states", "method": {"name": "r²SCAN+rVV10, with Löwdin's projections of the states", "program": "our DFT code", "known_error": "In our tests on 61 crystals, our DFT code and VASP agreed within 0.05 eV on a centre and 1 point on a share nine times in ten, but another choice of orbitals often changes a share by 10 to 60% of itself, and typically moves a centre by 0.1 eV, or by 0.3 for an early metal's d and 0.7 for a metal's p."}, "notes": ["Our DFT code projects the states on free atoms' orbitals, made orthogonal by Löwdin's method, and our own script averages over energy, so counts and shares are approximate.", "A shell's centre is the mean energy of the middle 80% of its filled states, over all its element's atoms, and its marks are the means around their 10% and 90% points. Its count includes its share of the bonds, so a formally empty shell has one too.", "What a shell has below the lowest energy that is counted, as in the 2s bands of N, O and F, is left out, so its count can be short.", "Energies are from the valence-band top, and states are counted down to −12 eV. A shell may have gaps between its marks, so its centre is a mean and needn't be a level. Weight in a distant band can pull a mark far out, and the centre too.", "The shares of the highest filled and the lowest empty state are means over any states that are degenerate with them. Those within 0.3 eV can differ, since a flatter band nearby can outweigh that state.", "The rest of the states lies in shells that aren't named, such as most elements' outer s, or in no orbital, as between the atoms. Most metals' empty p shells aren't projected on, so their neighbours' counts and shares take in part of that weight.", "The d shells of La and Ce are wide enough to take in part of the neighbours' states, so their weight in the filled states can be too high.", "The f shell of La is empty in the free atom, so its count is mixed in from other states, and its weight in the filled states depends much on the projection.", "These states are calculated without spin–orbit coupling, which would split Br 4p and Ce 4f.", "The remaining notes are on the crystal's structure and ground state.", "r²SCAN leaves the 4f electron of trivalent Ce at the Fermi level, which can make an insulator a metal. A partly filled 4f shell has several states in r²SCAN, and a calculation can end in one that is up to 0.1 eV per atom above the lowest.", "Beside the open 4f shell of trivalent Ce, Eu or Yb, the gap in r²SCAN+rVV10 usually opens at the 4f levels, and was 4 to 8 times too narrow in our tests on five oxides.", "r²SCAN+rVV10 can choose the wrong magnetic order, or give one to a crystal that really has none."], "caution": "The crystal's structure or ground state is in some doubt; see the notes after the results.", "values": {"filled_shells": {"La 5d": {"electrons_per_atom": 1.2, "centre_eV": -5.06, "lower_mark_eV": -6.0, "upper_mark_eV": -3.9}, "La 4f": {"electrons_per_atom": 0.2, "centre_eV": -4.14, "lower_mark_eV": -5.3, "upper_mark_eV": -3.4}, "Ce 5d": {"electrons_per_atom": 1.2, "centre_eV": -5.03, "lower_mark_eV": -5.9, "upper_mark_eV": -3.9}, "Ce 4f": {"electrons_per_atom": 1.2, "centre_eV": -0.49, "lower_mark_eV": -4.1, "upper_mark_eV": 0.0}, "O 2p": {"electrons_per_atom": 4.7, "centre_eV": -4.49, "lower_mark_eV": -5.5, "upper_mark_eV": -3.5}, "Br 4p": {"electrons_per_atom": 5.4, "centre_eV": -4.48, "lower_mark_eV": -5.9, "upper_mark_eV": -3.4}}, "shares_within_0.3_eV_of_the_valence_band_top_percent": {"Ce 4f": 97, "Ce 5d": 1, "O 2p": 1}, "shares_within_0.3_eV_of_the_conduction_band_bottom_percent": {"Ce 4f": 94, "Ce 5d": 3, "O 2p": 1, "La 4f": 1, "La 5d": 1, "the rest": 1}, "shares_of_the_highest_filled_state_percent": {"Ce 4f": 96, "Ce 5d": 2, "O 2p": 1}, "shares_of_the_lowest_empty_state_percent": {"Ce 4f": 76, "Ce 5d": 13, "La 5d": 5, "La 4f": 2, "the rest": 4}}, "structure": {"cell": {"a": 4.122, "c": 7.399}, "sites": [["La", "1a", 0, 0, 0], ["Ce", "1b", 0.5, 0.5, 0.321], ["O", "2c", 0.5, 0, 0.1637], ["Br", "1a", 0, 0, 0.5226], ["Br", "1b", 0.5, 0.5, 0.7992]], "relaxed_in": "r²SCAN+rVV10", "starting_structure": "a calculated one from the Open Quantum Materials Database"}, "ground_state": {"method": "r²SCAN+rVV10", "program": "our DFT code", "energy_above_hull_meV_per_atom": 1, "magnetic_order": "antiferromagnetic"}, "notes_on_the_results": {"notes": ["The remaining notes are on the crystal's structure and ground state.", "The crystal's strongest bonds, judged by their lengths, formed layers before its relaxation, and now form a three-dimensional network."]}, "run_times": {"this_property": ["Our DFT code, r²SCAN+rVV10 single point with density of states (12 atoms, 112 k-points, 784-point k-mesh for the density of states, spin-polarised): 77 s on 16 vCPUs (Intel Xeon)."]}}